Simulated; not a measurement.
{"formula": "Ti3Mn2Au", "space_group": "P4/mmm", "property": "relaxed structure and formation energy", "method": {"name": "r²SCAN", "program": "our DFT code", "known_error": "On magnetic metals in our tests, it missed measured formation enthalpies by 0.08 eV per atom and volumes by 2% on average. Its competing phases and elements may have used any of our builds. Put on one zero, their energies agreed within 0.13 meV per atom in nine of ten, but about one magnetic run in fifty ended in another state."}, "notes": ["A learned potential took the relaxation's first steps, and DFT finished it. No distortion of lower symmetry was looked for, except any that an order of spins or orbitals brings, so the crystal may be unstable against one.", "In our tests the cohesive energies of 22 transition metals missed by 0.4 eV per atom on average, and a compound carries its elements' errors in proportion.", "The states at the Fermi level are averaged over about 0.1 eV.", "A label such as Ti1 counts that element's sites, in the structure's order.", "The formation energy is relative to ω-Ti (lower in r²SCAN than its usual form), antiferromagnetic δ-Mn (lower in r²SCAN than its usual form) and fcc Au.", "Our list of phases has no other structure of this formula, so none was compared.", "r²SCAN can give a metal moments that are too large, or that the real one lacks, and can choose the wrong order."], "values": {"formation_energy_eV_per_atom": -0.245, "energy_above_hull_meV_per_atom": 42, "cohesive_energy_eV_per_atom": 4.23, "band_gap_eV": 0.0, "states_at_fermi_level_per_eV_per_atom": 0.77, "unenhanced_sommerfeld_coefficient_mJ_per_K2_per_mol_of_atoms": 1.82, "density_g_per_cm3": 8.1, "volume_Å3_per_atom": 15.4, "magnetic_order": "antiferromagnetic", "kind_of_order_is_decided_in_this_method": true, "net_moment_μB_per_formula_unit": 0.0, "formation_energy_with_spin_orbit_eV_per_atom": -0.257, "band_gap_with_spin_orbit_eV": 0.0, "states_at_fermi_level_with_spin_orbit_per_eV_per_atom": 0.78, "dimensions_of_bonding": 3, "is_polar": false, "nearest_neighbours_Å": {"Ti–Mn": 2.65, "Ti–Au": 2.85}, "neighbours": {"Ti1": "8 Mn at 2.65 Å and 6 Ti (4 at 3.04 and 2 at 3.14 Å)", "Ti2": "4 Mn at 2.67 Å, 4 Au at 2.85 Å and 5 Ti (4 at 3.04 and 1 at 3.14 Å)", "Mn": "8 Ti (4 at 2.65 and 4 at 2.67 Å) and 5 Mn (4 at 3.04 and 1 at 3.10 Å)", "Au": "8 Ti at 2.85 Å and 4 Au at 3.04 Å"}, "shortest_distances_of_other_pairs_Å": {"Mn–Au": 3.46}, "lowest_mixture_of_other_formulas": [{"formula": "Ti3Au", "space_group": "Pm-3n", "share_of_atoms": 0.5, "formation_energy_eV_per_atom": -0.387, "structure_is_from": "the Materials Project"}, {"formula": "TiMn2", "space_group": "P6_3/mmc", "share_of_atoms": 0.375, "formation_energy_eV_per_atom": -0.134, "structure_is_from": "the Materials Project"}, {"formula": "Mn2Au", "space_group": "I4/mmm", "share_of_atoms": 0.125, "formation_energy_eV_per_atom": -0.344, "structure_is_from": "the Materials Project"}], "energy_above_that_mixture_meV_per_atom": 42}, "structure": {"cell": {"a": 3.036, "c": 10.021}, "sites": [["Ti", "1a", 0, 0, 0], ["Ti", "2g", 0, 0, 0.313], ["Mn", "2h", 0.5, 0.5, 0.1548], ["Au", "1d", 0.5, 0.5, 0.5]], "relaxed_in": "r²SCAN", "before_relaxation": {"source": "a calculated one from the Open Quantum Materials Database", "space_group": "P4/mmm", "cell": {"a": 2.992, "c": 9.649}, "sites": [["Ti", "1a", 0, 0, 0], ["Ti", "2g", 0, 0, 0.2975], ["Mn", "2h", 0.5, 0.5, 0.1579], ["Au", "1d", 0.5, 0.5, 0.5]]}}, "repeats": [{"of": "relaxation and ground state", "report": ["VASP relaxed Ti₃Mn₂Au again in r²SCAN, from our DFT code's structure but with its own starting spins, with VASP's own PAW files and energies of the elements. Our DFT code's values are in brackets.", "It has space group P4/mmm, with a = 3.050 Å (3.036 Å), c = 9.986 Å (10.021 Å), and no atom shifted by more than 0.013 Å within the cell.", "Formation energy: −0.243 eV per atom (−0.245).", "Volume: 15.49 Å³ per atom (15.40).", "Gap: 0.00 eV (0.00).", "Net moment: 0.00 μB per formula unit (0.00).", "Largest site moment: 2.86 μB (2.77).", "Magnetism: antiferromagnetic, with no net moment. Spins are parallel out to 6.84 Å, and opposed in all of the Mn–Mn pairs at 6.89 Å and in none at 7.49 Å. The spins form (001) layers 3.1 to 6.9 Å apart, two up and two down. The moments within atomic spheres, whose radii are about 0.4 of each atom's shortest bond and so grow with it, are Ti1 ±1.09, Ti2 ±0.81, Mn ±2.86 μB.", "This is the lowest state found from 11 collinear starts (three more did not converge). On the structure relaxed from parallel spins, rougher runs with fewer k-points give the states these energies in meV per Mn, by the share of pairs that are opposed: this order (all of Mn–Ti1 at 2.66 Å, none of Mn–Mn at 3.06 Å, none at 3.09 Å, all at 6.80 Å and none at 6.85 Å), −9.2; all of Mn–Ti1 at 2.66 Å, none of Mn–Mn at 3.06 Å, none at 3.09 Å, none at 6.80 Å and none at 6.85 Å, 0; none of Mn–Mn at 3.06 Å, all at 3.09 Å, all at 6.80 Å and 1/3 at 6.85 Å (no moment on Ti), +160. With each relaxed and with the full k-points, this state lies 17.0 meV per Mn below the state that parallel spins led to. Some spins of a parallel start turned over by themselves, so there is no relaxed parallel state to compare with. The list leaves out further states, from +319 up."], "run_times": {"this_calculation": ["The learned potential PET-OMat, finite-difference Hessian to precondition DFT's relaxation, 9 runs: from 7 s to 11 s (both of those: 12 atoms) on 4 vCPUs, summing to 87 s."]}}], "notes_on_the_results": {"notes": ["The values with spin–orbit coupling rest on a further run, with no atom moved and the spins started along c. All the others leave it out. In our tests on six compounds, our DFT code and VASP differed by 0.01 eV per atom on average in the coupling's effect on the formation energy. The coupling's change in the states at the Fermi level is only rough, above all near a band's edge, since its tetrahedra aren't corrected for the bands' curvature.", "The hull is built from a list of measured and predicted phases of these elements, in the same method. Most of those were relaxed by a learned potential and then loosely by DFT, which in a few left the potential's cell as it was. Where a further search of such a phase's structure and magnetic order ended lower and lowers the hull, that result counts."]}, "run_times": {"relaxation_and_ground_state": ["The learned potential PET-OMat, first guess at the structure, which DFT may not use (6 atoms): 9 s on 4 vCPUs (Intel Xeon).", "Our DFT code, r²SCAN single point, 20 runs: from 8 s (6 atoms, 486 k-points, light settings) to 35 s (12 atoms, 324 k-points, spin-polarised, light settings) on 4 vCPUs (AMD EPYC), summing to 6.1 min.", "Our DFT code, r²SCAN single point, 3 runs (12 atoms, spin-polarised): from 16 s (300 k-points, light settings) to 21 s (400 k-points, light settings) on 16 vCPUs (AMD EPYC), summing to 55 s.", "Our DFT code, r²SCAN relaxation (6 atoms, 432 k-points, 7 steps): 19 s on 4 vCPUs (AMD EPYC).", "Our DFT code, r²SCAN relaxation, 4 runs: from 13 s (6 atoms, 392 k-points, spin-polarised, 6 steps) to 25 s (12 atoms, 196 k-points, spin-polarised, 7 steps) on 16 vCPUs (AMD EPYC), summing to 76 s.", "Our DFT code, r²SCAN single point, 11 runs (spin-polarised): from 29 s (6 atoms, 128 k-points) to 2.1 min (12 atoms, 256 k-points, light settings) on 4 vCPUs (AMD EPYC), summing to 9.4 min.", "Our DFT code, r²SCAN single point (12 atoms, 243 k-points, spin-polarised, light settings): 43 s on 16 vCPUs (AMD EPYC).", "Our DFT code, r²SCAN single point with band energies (12 atoms, 512 k-points, bands at 147 k-points, spin-polarised): 51 s on 16 vCPUs (AMD EPYC).", "Our DFT code, r²SCAN single point with density of states (12 atoms, 98 k-points, 784-point k-mesh for the density of states, spin-polarised): 16 s on 16 vCPUs (AMD EPYC).", "Our DFT code, r²SCAN+SOC single point with density of states (12 atoms, 98 k-points, 784-point k-mesh for the density of states): 3.5 min on 16 vCPUs (AMD EPYC).", "Together these used 3.1 vCPU-hours."]}}